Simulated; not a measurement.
{"material": "Sc(0001) on B-ended ScB₂(11−21) (aluminium diboride structure)", "family": "metal films on borides", "design": {"metal": "Sc(0001)", "substrate": "ScB2(11-21):B"}, "interface": "Sc(0001) on B-ended ScB₂(11−21) (aluminium diboride structure)", "metal_structure": "hcp", "model": "A clean film on a clean face, at 0 K. It is strained to a common cell with at least six of its atoms to a layer, and never to a smaller one or a multiple of that, even where the two lattices match, so it usually meets the face at many different sites. The work of adhesion is the work to part them, or twice the metal's surface energy if that is less. The contact angle follows from it by the Young–Dupré equation.", "method": "r²SCAN+rVV10 with PAW at 450 eV, in the DFT code. The learned potential PET-MAD searched for the face's reconstruction and the film's placing, and DFT relaxed the lowest that it found, with the ceramic's lower half held and the film's outer layers rigid. There is no dipole correction. Each material's crystal and surface energy, and an insulator's band edges, were calculated once beforehand, and aren't among this design's timed runs.", "check_against_measurements": {"summary": "The work of adhesion was compared with published wetting, mostly read at second hand (Samsonov 1973, Passerone 2006 and 2007, and others). Nearly all is of liquid drops, whose works were divided by 0.78, the median ratio of the liquids' measured tensions to the calculated surface energies. On 18 pairs, changes were 1.21 J/m² off, against 1.36 for predicting none. All 18 were calculated to wet fully, though 13 were measured at over 90°, perhaps on oxidised faces. Each value is then twice the metal's surface energy, whatever the substrate. With one disputed pair, Cu on TiB₂, the method is no better than predicting no change. The height is unchecked. Those pairs are all on TiB₂, ZrB₂ and HfB₂, so the other borides are unchecked, as are films of Sb, Bi and compounds.", "properties": {"work of adhesion": {"bar": "missed, with an error in a change of 1.21 J/m² where at most 0.45 was allowed, and 55% of signs right where 80% were needed", "least_change_taken_as_resolved": "1.3 J/m²"}}}, "known_limit": "The work to part is the strained film's, while the metal's surface energy is the unstrained one. The contact angle, the cap on the work of adhesion and any interface energy therefore mix the two, and may be biased where the strain changes the film's area by over 5%, as it does in this cell. The size of that bias wasn't calculated.", "warnings": ["This face's ending names its highest atoms, or an ionic crystal's highest cation, which needn't make up its whole outer plane."], "caution": "Some of these results are doubtful; see the notes after them.", "work_of_adhesion_J_per_m2": 3.0, "work_to_part_J_per_m2": 4.66, "work_to_part_before_sides_relax_J_per_m2": 6.36, "work_to_part_by_PET_MAD_J_per_m2": 4.41, "given_back_as_sides_relax_J_per_m2": {"film": 0.99, "ceramic": 0.71}, "contact_angle_degrees": 0, "metal_surface_energy_J_per_m2": 1.5, "ceramic_surface_energy_mean_of_both_faces_J_per_m2": 3.21, "first_layer_above_highest_ceramic_atom_angstrom": 1.54, "first_layer_to_nearest_ceramic_atom": {"Sc–B": {"least_angstrom": 2.34, "mean_angstrom": 2.51, "film_atoms": 7, "film_atoms_near_the_least": 6, "near_means_within_angstrom": 0.35}, "Sc–Sc": {"least_angstrom": 3.02, "mean_angstrom": 3.24, "film_atoms": 7, "film_atoms_near_the_least": 6, "near_means_within_angstrom": 0.35}}, "in_the_top_angstrom_of_a_cell_of_the_bare_face": "2 B and 1 Sc", "area_angstrom2": 62.8, "film_principal_strains": [-0.0051, -0.054], "angle_as_laid_between_film_shortest_in_plane_bond_and_face_shortest_repeat_degrees": 23.5, "k_mesh": [5, 2, 1], "crystals": ["ScB₂ is indexed in P6/mmm, with a = 3.139 Å, c = 3.518 Å, as DFT relaxed it. It started from the Crystallography Open Database's entry 1510831, which PET-MAD relaxed first."], "structure_relaxed_by_PET_MAD": {"cell_angstrom": [[3.136, 4.443, 0.0], [-11.009, 4.443, 0.0], [0.0, 0.0, 28.782]], "elements": ["B", "B", "B", "B", "B", "B", "Sc", "Sc", "Sc", "B", "B", "B", "B", "B", "B", "Sc", "Sc", "Sc", "B", "B", "B", "B", "B", "B", "Sc", "Sc", "Sc", "B", "B", "B", "B", "B", "B", "Sc", "Sc", "Sc", "B", "B", "B", "B", "B", "B", "Sc", "Sc", "Sc", "B", "B", "B", "B", "B", "B", "Sc", "Sc", "Sc", "Sc", "Sc", "Sc", "Sc", "Sc", "Sc", "Sc", "Sc", "Sc", "Sc", "Sc", "Sc", "Sc", "Sc", "Sc", "Sc", "Sc", "Sc", "Sc", "Sc", "Sc", "Sc", "Sc", "Sc", "Sc", "Sc", "Sc", "Sc"], "positions_angstrom": [[-2.823, 4.254, 13.296], [-7.567, 4.222, 13.39], [1.906, 4.276, 13.339], [-1.838, 5.663, 13.296], [-6.529, 5.712, 13.397], [-0.222, 1.251, 13.292], [-5.233, 3.691, 12.619], [-6.802, 8.142, 12.603], [-0.496, 3.677, 12.693], [-3.924, 1.644, 11.914], [-5.499, 6.094, 11.936], [0.804, 1.666, 11.944], [-2.872, 3.135, 11.913], [-7.588, 3.136, 11.934], [1.847, 3.148, 11.967], [-1.568, 1.11, 11.212], [-3.15, 5.549, 11.184], [-7.86, 5.554, 11.235], [-1.829, 3.513, 10.49], [-6.548, 3.515, 10.49], [-8.124, 7.958, 10.494], [-0.79, 4.984, 10.491], [-5.508, 4.99, 10.492], [-10.212, 4.996, 10.489], [-4.195, 2.961, 9.768], [-5.774, 7.406, 9.774], [0.522, 2.965, 9.782], [0.244, 5.374, 9.064], [-4.471, 5.374, 9.064], [-9.186, 5.374, 9.064], [-1.847, 2.413, 9.064], [-3.426, 6.855, 9.064], [-8.141, 6.855, 9.064], [-0.516, 0.364, 8.363], [-2.096, 4.807, 8.363], [-6.81, 4.807, 8.363], [-5.509, 2.782, 7.606], [-7.089, 7.225, 7.606], [-0.794, 2.782, 7.606], [-4.467, 4.26, 7.607], [-9.182, 4.26, 7.607], [0.248, 4.26, 7.607], [-3.152, 2.225, 6.86], [-4.732, 6.668, 6.86], [1.563, 2.225, 6.86], [1.367, 4.654, 6.289], [-3.348, 4.654, 6.289], [-8.063, 4.654, 6.289], [-0.79, 1.596, 6.289], [-2.37, 6.038, 6.289], [-7.085, 6.038, 6.289], [-5.724, 4.04, 5.5], [-7.304, 8.483, 5.5], [-1.009, 4.04, 5.5], [-4.158, 6.254, 14.061], [0.291, 6.418, 14.099], [-6.252, 7.712, 15.557], [-3.219, 8.897, 15.482], [-8.587, 9.664, 15.539], [-5.801, 10.78, 14.208], [-12.826, 9.001, 15.535], [-4.367, 7.164, 17.937], [-1.352, 8.558, 17.982], [-7.105, 9.124, 18.196], [-7.398, 5.972, 17.987], [-9.858, 11.107, 17.983], [-10.116, 7.851, 17.739], [-1.668, 5.429, 18.318], [-3.556, 5.598, 20.689], [-0.639, 6.867, 20.689], [-6.253, 7.502, 20.689], [-3.337, 8.771, 20.689], [-8.951, 9.406, 20.689], [-6.034, 10.675, 20.689], [-11.867, 8.137, 20.689], [-4.382, 7.29, 23.282], [-1.465, 8.56, 23.282], [-7.08, 9.194, 23.282], [-7.298, 6.021, 23.282], [-9.777, 11.098, 23.282], [-9.996, 7.925, 23.282], [-1.684, 5.386, 23.282]]}, "structure_relaxed_by_DFT": {"cell_angstrom": [[3.136, 4.443, 0.0], [-11.009, 4.443, 0.0], [0.0, 0.0, 28.782]], "elements": ["B", "B", "B", "B", "B", "B", "Sc", "Sc", "Sc", "B", "B", "B", "B", "B", "B", "Sc", "Sc", "Sc", "B", "B", "B", "B", "B", "B", "Sc", "Sc", "Sc", "B", "B", "B", "B", "B", "B", "Sc", "Sc", "Sc", "B", "B", "B", "B", "B", "B", "Sc", "Sc", "Sc", "B", "B", "B", "B", "B", "B", "Sc", "Sc", "Sc", "Sc", "Sc", "Sc", "Sc", "Sc", "Sc", "Sc", "Sc", "Sc", "Sc", "Sc", "Sc", "Sc", "Sc", "Sc", "Sc", "Sc", "Sc", "Sc", "Sc", "Sc", "Sc", "Sc", "Sc", "Sc", "Sc", "Sc", "Sc"], "positions_angstrom": [[-2.833, 4.283, 13.251], [-7.577, 4.244, 13.356], [1.917, 4.271, 13.3], [-1.848, 5.683, 13.252], [-6.532, 5.719, 13.361], [-0.21, 1.236, 13.277], [-5.26, 3.713, 12.629], [-6.824, 8.156, 12.611], [-0.506, 3.689, 12.742], [-3.928, 1.668, 11.904], [-5.512, 6.115, 11.928], [0.792, 1.678, 11.93], [-2.89, 3.148, 11.904], [-7.604, 3.149, 11.929], [1.828, 3.159, 11.944], [-1.57, 1.115, 11.233], [-3.159, 5.558, 11.19], [-7.873, 5.562, 11.239], [-1.836, 3.52, 10.49], [-6.559, 3.524, 10.488], [-8.13, 7.965, 10.485], [-0.793, 4.996, 10.491], [-5.517, 5.002, 10.488], [-10.218, 5.002, 10.48], [-4.197, 2.964, 9.75], [-5.782, 7.409, 9.757], [0.517, 2.966, 9.781], [0.244, 5.374, 9.064], [-4.471, 5.374, 9.064], [-9.186, 5.374, 9.064], [-1.847, 2.413, 9.064], [-3.426, 6.855, 9.064], [-8.141, 6.855, 9.064], [-0.516, 0.364, 8.363], [-2.096, 4.807, 8.363], [-6.81, 4.807, 8.363], [-5.509, 2.782, 7.606], [-7.089, 7.225, 7.606], [-0.794, 2.782, 7.606], [-4.467, 4.26, 7.607], [-9.182, 4.26, 7.607], [0.248, 4.26, 7.607], [-3.152, 2.225, 6.86], [-4.732, 6.668, 6.86], [1.563, 2.225, 6.86], [1.367, 4.654, 6.289], [-3.348, 4.654, 6.289], [-8.063, 4.654, 6.289], [-0.79, 1.596, 6.289], [-2.37, 6.038, 6.289], [-7.085, 6.038, 6.289], [-5.724, 4.04, 5.5], [-7.304, 8.483, 5.5], [-1.009, 4.04, 5.5], [-4.181, 6.27, 14.039], [0.188, 6.529, 14.112], [-6.268, 7.785, 15.56], [-3.255, 8.932, 15.456], [-8.678, 9.644, 15.488], [-5.862, 10.82, 14.197], [-12.89, 9.123, 15.49], [-4.436, 7.034, 17.864], [-1.421, 8.451, 17.958], [-7.202, 9.048, 18.175], [-7.507, 5.891, 17.924], [-9.948, 11.019, 17.917], [-10.198, 7.74, 17.609], [-1.713, 5.326, 18.303], [-3.59, 5.553, 20.622], [-0.673, 6.822, 20.622], [-6.287, 7.457, 20.622], [-3.371, 8.726, 20.622], [-8.985, 9.361, 20.622], [-6.068, 10.63, 20.622], [-11.902, 8.091, 20.622], [-4.416, 7.245, 23.215], [-1.5, 8.514, 23.215], [-7.114, 9.149, 23.215], [-7.333, 5.976, 23.215], [-9.811, 11.053, 23.215], [-10.03, 7.88, 23.215], [-1.718, 5.341, 23.215]]}, "work_of_adhesion_is_capped": "The calculated work to part is larger than the metal's own work of cohesion, so the work of adhesion is the latter. The work to part is the interface's, and a margin of under about 0.1 J/m² doesn't settle which would break first.", "notes_on_the_results": {"warnings": ["The first layer's atoms have moved sideways against one another by 0.7 Å in rms, so that layer has turned or rearranged under the rest of the film, and the results are for that structure. In PET-MAD this placing takes 4.41 J/m² to part, against a median of 4.39 for all 16.", "The ceramic's top, from which the height is taken, is at its highest B, and 0.27 Å above the bare face's. Of the atoms in its outer 1 Å, 6 of 6 B have risen by 0.16 to 0.27 Å and 2 of 3 Sc have sunk by 0.14 to 0.16 Å. The rest have kept their heights within 0.1 Å.", "In every placing that PET-MAD tried, some atom left its layer, so this interface is not abrupt."]}, "run_times": ["search of a film's placings with PET-MAD (82 atoms): 96 s on 16 vCPUs (AMD EPYC).", "r²SCAN+rVV10 relaxation of a slab, 6 runs (28 to 82 atoms): 45 to 766 s each on 16 vCPUs (Intel Xeon)."]}